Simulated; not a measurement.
{"formula": "Co2NbIn", "space_group": "P4/mmm", "property": "magnetic ground state among collinear orders", "method": {"name": "r²SCAN", "program": "dft", "known_error": "On metals of V to Ni other than oxides and halides in our tests, it told rightly whether a magnet has a net moment or is an antiferromagnet in 82 of 96, made strong magnets' net moments 14% too large on average, and gave moments to 13 of 22 that have no magnetic order. Its competing phases and elements may have used any of our builds. Put on one zero, their energies agreed within 0.13 meV per atom in nine of ten, but about one magnetic run in fifty ended in another state."}, "notes": ["The moments are spins alone, and a site's is that within a sphere whose radius is about 0.4 of its atom's shortest bond.", "r²SCAN puts the magnetic metals Cr, Fe and Co too low in energy beside many of their compounds, so one that has been made can seem unstable, most of all where that element is among its competing phases.", "Plain r²SCAN's moments in the antiferromagnetic metals that we tested were about right where the measured ones are large, but 1 to 2 μB too high where those are about 2 μB or less. Plain r²SCAN also gives moments, small or large, to many metals that have no magnetic order."], "caution": "Some of these results are doubtful; see the notes after them.", "values": {"magnetic_order": "antiferromagnetic", "kind_of_order_is_decided_in_this_method": true, "net_moment_μB_per_formula_unit": 0.0, "site_moments_μB": {"Co": [1.44, -1.44]}, "list_of_orders": [{"order": "the ground state's order (spins opposed in all of the Co–Co pairs at 2.82 Å, none at 3.10 Å and none at 3.36 Å)", "energy_meV_per_magnetic_atom": -12.8}, {"order": "spins opposed in all of the Co–Co pairs at 2.82 Å, half at 3.10 Å and none at 3.36 Å", "energy_meV_per_magnetic_atom": -12.5}, {"order": "spins opposed in none of the Co–Co pairs at 2.82 Å, half at 3.10 Å and none at 3.36 Å", "energy_meV_per_magnetic_atom": -2.2}, {"order": "parallel spins", "energy_meV_per_magnetic_atom": 0}]}, "structure": {"cell": {"a": 3.131, "c": 6.132}, "sites": [["Co", "2g", 0, 0, 0.2266], ["Nb", "1c", 0.5, 0.5, 0], ["In", "1d", 0.5, 0.5, 0.5]], "relaxed_in": "r²SCAN", "starting_structure": "a calculated one from the Alexandria database"}, "ground_state": {"method": "r²SCAN", "program": "dft", "energy_above_hull_meV_per_atom": 59}, "notes_on_the_results": {"notes": ["By their coarse meshes of k-points, the list's energies can be several meV off.", "The crystal lies 59 meV per atom above another structure of this formula, one built by analogy with a form of Co₂NbAl, in space group Fm-3m.", "Spins are opposed in all of the Co–Co pairs at 2.78 Å and in none at 3.13 Å. The spins form (001) layers 2.8 to 3.4 Å apart, two up and two down.", "This is the lowest state found from 13 collinear starts. The list's distances and energies, per Co, are from rougher runs with fewer k-points, on the structure relaxed from parallel spins. With the two compared states relaxed and with the full k-points, this state lies 14.1 meV per Co below parallel spins. The list leaves out further states, from +16.0 up."]}}